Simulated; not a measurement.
{"formula": "Mg8RuPd2", "space_group": "Immm", "property": "orbital make-up of the electronic states", "method": {"name": "r²SCAN, with Löwdin's projections of the states", "program": "our DFT code", "known_error": "In our tests on 61 crystals, our DFT code and VASP agreed within 0.05 eV on a centre and 1 point on a share nine times in ten, but another choice of orbitals often changes a share by 10 to 60% of itself, and typically moves a centre by 0.1 eV, or by 0.3 for an early metal's d and 0.7 for a metal's p."}, "notes": ["Our DFT code projects the states on free atoms' orbitals, made orthogonal by Löwdin's method, and our own script averages over energy, so counts and shares are approximate.", "A shell's centre is the mean energy of the middle 80% of its filled states, over all its element's atoms, and its marks are the means around their 10% and 90% points. Its count includes its share of the bonds, so a formally empty shell has one too.", "Energies are from the Fermi level, and states are counted down to −12 eV. A shell may have gaps between its marks, so its centre is a mean and needn't be a level. Weight in a distant band can pull a mark far out, and the centre too.", "Densities of states are of both spins, and are converged to about 5%, except beside narrow peaks and in dips. Those at the Fermi level are averaged over about 0.1 eV, so beside a steep edge they take in its tail."], "caution": "Some of these results are doubtful; see the notes after them.", "structure": {"cell": {"a": 4.413, "b": 7.381, "c": 12.223}, "sites": [["Mg", "4g", 0, 0.3088, 0], ["Mg", "4i", 0, 0, 0.1389], ["Mg", "8l", 0, 0.2174, 0.3471], ["Ru", "2b", 0, 0.5, 0.5], ["Pd", "4j", 0.5, 0, 0.297]], "relaxed_in": "r²SCAN", "starting_structure": "a calculated one from the Alexandria database"}, "values": {"filled_shells": {"Ru 4d": {"electrons_per_atom": 8.2, "centre_eV": -1.48, "lower_mark_eV": -2.7, "upper_mark_eV": -0.6}, "Pd 4d": {"electrons_per_atom": 9.7, "centre_eV": -3.29, "lower_mark_eV": -4.0, "upper_mark_eV": -2.4}}, "states_at_the_fermi_level_per_eV_per_atom": 0.41, "mean_states_per_eV_per_atom_in_ranges_from_the_fermi_level": {"−1.5 to 0 eV": 0.55, "−0.3 to 0 eV": 0.39, "0 to 0.3 eV": 0.42, "0 to 1.5 eV": 0.33}, "shares_at_the_fermi_level_percent": {"Ru 4d": 20, "Pd 4d": 5, "the rest": 75}, "states_at_the_fermi_level_per_eV_per_atom_of_its_element": {"Ru 4d": 0.92, "Pd 4d": 0.11}}, "ground_state": {"method": "r²SCAN", "program": "our DFT code", "energy_above_hull_meV_per_atom": 53, "magnetic_order": "none"}, "notes_on_the_results": {"notes": ["Within 1.5 eV of the Fermi level the density of states, per eV and atom and averaged over about 0.1 eV, is highest (0.97) at −1.25 eV. It stays above half of that from −2.28 to −1.02 eV, which reaches beyond those 1.5 eV. Within 1.5 eV of the Fermi level it is lowest (0.29) at +0.50 eV.", "The rest of the states lies in shells that aren't named, such as most elements' outer s, or in no orbital, as between the atoms. At the Fermi level it is so large that the named shells are a poor description. Most metals' empty p shells aren't projected on, so their neighbours' counts and shares take in part of that weight."]}, "run_times": {"this_property": ["Our DFT code, r²SCAN single point with density of states (11 atoms, 9×9×9 k-mesh, 16×16×16 k-mesh for the density of states): 47 s on 16 vCPUs (AMD EPYC)."]}}